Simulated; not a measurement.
{"formula": "Na(CH4ON2)Cl·H2O", "space_group": "C2", "property": "lattice thermal conductivity", "of": {"temperature_K": 600}, "method": {"name": "the phonons' Boltzmann equation with three-phonon, four-phonon and isotope scattering, and wave-like tunnelling between branches, on forces from r²SCAN+rVV10", "program": "The DFT code, phono3py 4.13 and FourPhonon 1.3, with our own scripts for the force constants", "known_error": "In our tests near 300 K, some in PBEsol, crystals that were too anharmonic for this method or had imaginary modes came out at 0.3 to 4 times the measured value."}, "notes": ["An element's sites are numbered in the order in which the structure lists them.", "Wavevectors q are in the reciprocal axes of the conventional cell.", "The remaining notes are on the crystal's structure and ground state.", "The gap in r²SCAN+rVV10 is typically 20 to 30% too narrow, by our tests."], "caution": "Some of these results are doubtful; see the notes after them.", "values": {"conductivity_W_per_m_K": null}, "structure": {"cell": {"a": 18.275, "b": 5.074, "c": 6.353, "beta": 109.27}, "sites": [["Na", "4c", 0, 0, 0.2379], ["C", "4c", 0.1622, 0.7943, 0.1704], ["O", "2a", 0, 0.3517, 0], ["O", "2b", 0, 0.6836, 0.5], ["O", "4c", 0.0895, 0.8001, 0.0839], ["N", "4c", 0.1976, 0.6233, 0.3338], ["N", "4c", 0.2073, 0.963, 0.105], ["H", "4c", 0.0433, 0.4763, 0.0413], ["H", "4c", 0.0441, 0.563, 0.5461], ["H", "4c", 0.165, 0.4971, 0.389], ["H", "4c", 0.1823, 0.0683, 0.9642], ["H", "4c", 0.2559, 0.6006, 0.3861], ["H", "4c", 0.2343, 0.4527, 0.8289], ["Cl", "4c", 0.117, 0.2161, 0.6066]], "relaxed_in": "r²SCAN+rVV10", "starting_structure": "a measured one from the Crystallography Open Database"}, "ground_state": {"method": "r²SCAN+rVV10", "program": "dft", "energy_above_hull_meV_per_atom": 20, "magnetic_order": "none"}, "notes_on_the_results": {"notes": ["The conductivity isn't settled, since at 600 K the calculated widths of its phonons are on average 83.9% of their frequencies, counting none as over 100%, and we trust this perturbation theory only up to 8%. Without four-phonon scattering, whose calculated rates are unsure once they are so high, the mean width would be 16.0%. The fitted force constants give no imaginary phonon.", "Much of the heat would pass by tunnelling between modes, which this method overestimates in a crystal of weakly bound layers, chains or molecules. The solution itself came to 3.15 W/(m K), as a mean over directions. That and the figures below may be far off, and count as no values. In our tests, crystals that were too anharmonic mostly came out at 0.4 to 0.9 times their measured conductivities, but CuI at 4 times. The force constants were fitted to the forces in 142 randomly displaced supercells, with Born charges found by perturbation theory with r²SCAN.", "By direction, the solution came to 4.86 W/(m K) along a, 2.51 along b and 1.59 along c, and its principal values are 1.59, 2.51 and 5.35. The lowest lies 2° from c. The lowest isn't settled, since much of it is tunnelling between modes, which this method overestimates across weakly bound layers or chains. The middle principal value, 2.51, may be too high, since 100% of it is tunnelling between modes, which this method overestimates across weakly bound chains or molecules.", "The heat capacity is 2.65 MJ/(m³ K). In displacements as large as classical thermal motion's, the cubic forces are 24% of the harmonic ones. The strongest bonds set that figure, which says little of a loosely held atom. Over all the modes, most of which carry little heat, the phonons' widths are on average 83.9% of their frequencies, and would be 16.0% without four-phonon scattering. Four-phonon collisions make 78% of the scattering of those that carry the heat.", "Half of the heat is carried by phonons below 122 cm⁻¹, and nine tenths below 320, in a spectrum that reaches 3612 and whose widest gap runs from 1731 to 3427. Half is carried by free paths of over 0.07 nm, in modes that hold 2.6% of the heat capacity. Half is carried by phonons that are faster than 1.4 km/s, and half by those that live longer than 0.06 ps. These medians follow whichever modes still carry the heat, so more scattering can raise them.", "By frequency, in steps of 50 cm⁻¹ from zero, the shares of the heat are 36, 9, 12, 10, 8, 6, 13 and 0%, with 5% above 400. By branch, counted from the lowest at each wavevector, the first 6 carry 20, 9, 9, 0, 2 and 1%, and the other 72 together 59%.", "These are the 8 modes with the largest shares of the heat on this mesh of 210 wavevectors, each with its number of equivalent wavevectors, its frequency, speed and lifetime, and their joint share: branch 1 at q = (1/3, 1/7, 0), ×4, 26 cm⁻¹, 2.2 km/s, 0.24 ps, 4.7%; branch 3 at q = (1/3, 1/7, 0), ×4, 47 cm⁻¹, 3.8 km/s, 0.07 ps, 4.1%; branch 1 at q = (0, 1/7, 0), ×2, 13 cm⁻¹, 1.5 km/s, 0.57 ps, 3.0%; branch 1 at q = (1/3, 0, 0), ×2, 9 cm⁻¹, 1.9 km/s, 0.57 ps, 2.8%; branch 3 at q = (1/3, 0, 0), ×2, 38 cm⁻¹, 5.7 km/s, 0.06 ps, 2.6%; branch 2 at q = (2/3, 1/7, 0), ×4, 39 cm⁻¹, 2.6 km/s, 0.12 ps, 2.4%; branch 2 at q = (1/3, 0, 0), ×2, 14 cm⁻¹, 2.1 km/s, 0.29 ps, 1.7%; branch 1 at q = (0, 0, 1/5), ×2, 25 cm⁻¹, 2.0 km/s, 0.15 ps, 1.5%. The modes nearest Γ also stand for the longer waves that the mesh misses, so their shares, and those of the lowest frequencies, depend on the mesh. The four-phonon rates are sampled at random, so the lifetime and share of a mode that is scattered mostly that way can be far off.", "It would be 6% higher without four-phonon scattering, the same with one isotope of each element, and the same by relaxation times, which treat every collision as resisting the flow. Tunnelling between modes gives 100% of it, or 3.1 W/(m K), which is left out of the shares of the heat above. In grains of 100 nm, whose walls scatter every phonon, it is 3.15 W/(m K), or 100% as much. That includes 3.1 W/(m K) of tunnelling, which was calculated again with the walls' scattering added to the modes' widths. Of the heat in those grains, tunnelling aside, half is carried below 122 cm⁻¹ and nine tenths below 320, and the lowest three branches carry 37%. Tunnelling isn't calculated again for the mean values without four-phonon scattering and with one isotope of each element, but is held at 3.1 W/(m K).", "By the fitted force constants, the lowest optical mode at Γ is 64 cm⁻¹, with 85% of its kinetic energy on N (56% on N1 and 29% on N2) and 11% on H; and the lowest mode of the waves that double the cell, at the zone-boundary point q = (1, 0, 0), is 26 cm⁻¹, moving the atoms mostly along b, with 31% of its kinetic energy on Cl, 30% on O (15% on O3) and 23% on Na. Under 40 cm⁻¹ the fit can be off by tens of cm⁻¹, and can hide a weak instability. A mode can be low because its atoms are heavy, so these shares needn't show which atom is held most loosely.", "At 600 K its phonons are strongly damped. Heat then also shifts their frequencies, which is left out, and can change the value by a third or more. The widths and the four-phonon share may be too high, and the conductivity too low, since the crystal has stiff bonds, with phonons up to 3612 cm⁻¹, and where such bonds swing, as in a molecular ion, this method can overstate four-phonon scattering. Hydrogen's zero-point motion is large, and its effect on the force constants is left out. In our test, r²SCAN gave LiH 1.5 times its measured conductivity, and NaH 3 times a pressed pellet's.", "In its harmonic spectrum, by frozen waves, a mode at Γ or on the zone's boundary is too soft, beside the calculation's noise, to be sure of its frequency or that it's real.", "The remaining notes are on the crystal's structure and ground state.", "Its volume ends 6% smaller than in the measured structure from which it began. The calculation leaves out thermal and zero-point expansion."]}, "run_times": {"this_property": ["Drawing of randomly displaced supercells: 5 s on 4 vCPUs (AMD EPYC).", "r²SCAN+rVV10 single point, 142 runs: from 4 s (130 atoms, 2 k-points) to 19 s (130 atoms, 4 k-points) on 16 vCPUs, summing to 22 min.", "r²SCAN+rVV10 single point, 4 runs (78 atoms, 2 k-points): 13 to 14 s each on 4 vCPUs (AMD EPYC), summing to 55 s.", "r²SCAN DFPT permittivity and Born charges with their ground state (26 atoms, 36 k-points, further k-points of its own for the field's response): 12 s on 16 vCPUs (AMD EPYC).", "phono3py and FourPhonon, phonon Boltzmann transport with three-phonon scattering and randomly sampled four-phonon processes, after a fit of force constants to given forces (26 atoms, 210 three-phonon q-points): 23 min on 16 vCPUs (AMD EPYC).", "Together these used 12 vCPU-hours."]}}